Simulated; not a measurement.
{"material": "YC₂ on GaN(0001)", "family": "contacts to nitride semiconductors", "design": {"semiconductor": "GaN", "face": "(0001)", "contact": "YC2"}, "name": "YC₂ on GaN(0001)", "semiconductor": "GaN", "semiconductor_face": "(0001)", "contact": "YC2", "contact_structure": "relaxed from COD 1532420", "contact_space_group": "I4/mmm", "spin": "none, so any magnetic order is left out", "terminating_element": null, "segregated_element": null, "method": "Periodic cells of alternating semiconductor and contact, each with two interfaces and its own orientation of the contact, which takes the strain. The learned potential PET-MAD chose each cell's endings and arrangement. Our DFT code then relaxed all but the semiconductor's middle in r²SCAN (PAW, 480 eV). A barrier joins r²SCAN's Fermi level to the bulk's HSE06 band edges through the electrostatic potential in that middle, with spin–orbit coupling in the valence edge. It is the named face's, and the interface energy is the mean of that face's and the opposite one's. The interface energy is against the bulk semiconductor and the strained contact, whose strain energy is the learned potential's, at the chemical potentials given, which are in the middle of any range that is left free, and against the pure element for any added atoms. That with no reservoir has each cell at the potentials that favour it least, of those that the two crystals allow. A relaxation has settled once its forces are under 0.12 eV/Å and the next step promises under 0.03 eV, or once they are under 0.35 eV/Å and two steps have gained under 0.03 eV.", "check_against_measurements": {"summary": "This method failed its comparison with measurements on such contacts. Against published electron barriers of 13 contacts on GaN and AlN, it was 1.16 eV off (root mean square), though studies of n-type and p-type layers differ by more than that among themselves. Within one study, the difference between two contacts was 1.00 eV off, which is worse than the 0.42 eV of predicting none. AlGaN₂, BN, most compounds and interface energies are unchecked. That comparison came before the search was made to favour stoichiometric faces, and a rerun of most of its cases was still worse than predicting none. The calculated gaps of GaN and AlN are 3.15 and 5.61 eV, against a measured 3.43 (Liu et al., MRS Proceedings) and 6.02 (Physical Review B 82, 075208, 2010). So these values are this method's, and aren't known to be a real contact's.", "properties": {}}, "notes": ["on this polar face the barrier is rough, as the potential's slope in the semiconductor's middle is followed in a straight line to the face", "every interface is clean and at 0 K; the search lets the outer 3 to 4 Å of each crystal mix, which for a reactive metal can take up most or all of the contact, as that may be only 11 Å thick", "the search is short and can miss the lowest arrangement, and the barriers have no image lowering or band bending", "the k-mesh is shifted to leave out the zone's centre, so states at a band's very edge aren't sampled; a negative barrier means that the Fermi level lies in the band, and its size is rough", "VASP supplied the band edges' small steps from the k-mesh to the true extrema, and the spin–orbit shift", "in choosing the cells, any more or less N than a stoichiometric face has was priced at whichever end of the semiconductor's range of chemical potentials favours it least", "the search could add or remove outer atoms, so the element that meets the contact needn't be the one that usually ends this face"], "caution": "Some of these results are doubtful; see the notes after them.", "electron_barrier_eV": 0.42, "hole_barrier_eV": 2.74, "hse06_band_gap_eV": 3.15, "interface_energy_J_per_m2": 0.51, "interface_energy_with_no_reservoir_J_per_m2": 1.29, "values_are": "means over the cells", "cells_without_a_result": 0, "barrier_standard_error_eV": 0.19, "barrier_standard_error_is": "from the 0.27 eV by which such a contact's cells usually scatter", "chemical_potentials_against_the_elements_eV": {"Ga": -0.65, "N": -0.65, "Y": -0.67, "C": -0.34}, "cells": [{"contact_face": "(211)", "contact_strains_percent": [4.7, -4.0], "area_angstrom2": 52.8, "formula": "C27Ga52N55Y17", "electron_barrier_eV": 0.32, "hole_barrier_eV": 2.83, "interface_energy_J_per_m2": 0.66, "rough_electron_barrier_at_the_opposite_face_eV": 1.2, "k_mesh": [4, 4, 1], "largest_force_eV_per_angstrom": 0.16, "relaxation_settled": true, "thickest_mixed_layer_angstrom": 0.9, "contact_atoms": 44, "contact_atoms_over_3.6_angstrom_from_the_semiconductors": 26, "structure_from_the_learned_potential": {"lattice_angstrom": [[-3.188, -5.523, 0.0], [6.377, -5.523, 0.0], [1.273, -3.85, 36.165]], "species": ["Y", "Y", "C", "C", "C", "Y", "Y", "C", "C", "C", "C", "C", "N", "Y", "Y", "Y", "N", "N", "N", "N", "N", "N", "Ga", "Ga", "Ga", "Ga", "Ga", "Ga", "N", "N", "N", "N", "N", "N", "Ga", "Ga", "Ga", "Ga", "Ga", "Ga", "N", "N", "N", "N", "N", "N", "Ga", "Ga", "Ga", "Ga", "Ga", "Ga", "N", "N", "N", "N", "N", "N", "Ga", "Ga", "Ga", "Ga", "Ga", "Ga", "N", "N", "N", "N", "N", "N", "Ga", "Ga", "Ga", "Ga", "Ga", "Ga", "N", "N", "N", "N", "N", "N", "Ga", "Ga", "Ga", "Ga", "Ga", "Ga", "N", "N", "N", "N", "N", "N", "Ga", "Ga", "Ga", "Ga", "Ga", "Ga", "Ga", "N", "N", "N", "N", "Ga", "N", "N", "Ga", "Ga", "Ga", "Ga", "N", "N", "Ga", "N", "Ga", "N", "Ga", "N", "Ga", "Y", "N", "Y", "C", "C", "C", "Y", "Y", "C", "C", "C", "C", "Y", "Y", "C", "C", "C", "C", "Y", "Y", "C", "C", "C", "C", "Y", "Y", "C", "C", "C", "C"], "cartesian_positions_angstrom": [[-0.098, -5.008, -16.31], [3.025, -7.821, -16.292], [3.024, -10.333, -15.66], [0.614, -7.602, -15.631], [-0.611, -7.298, -15.349], [3.73, -4.536, -15.238], [0.145, -1.687, -14.932], [3.066, -10.155, -14.345], [4.202, -6.956, -14.028], [0.444, -4.106, -13.981], [2.976, -6.84, -13.692], [1.653, -3.904, -13.55], [2.844, -3.754, -13.194], [-1.527, -4.147, -12.47], [0.66, -7.116, -12.754], [4.619, -5.026, -12.249], [-0.027, -5.544, -10.95], [1.558, -8.292, -10.885], [3.188, -10.973, -10.821], [-1.574, -2.804, -10.695], [3.252, -5.552, -10.59], [1.607, -2.726, -10.667], [-1.61, -6.451, -10.111], [0.1, -3.678, -10.06], [1.621, -6.421, -10.066], [3.126, -3.644, -10.027], [3.147, -9.146, -10.019], [4.825, -6.547, -9.935], [-1.596, -6.414, -8.139], [0.009, -3.701, -8.114], [1.582, -6.447, -8.134], [3.172, -9.187, -8.102], [3.199, -3.676, -8.087], [4.811, -6.462, -8.043], [1.595, -2.743, -7.478], [3.188, -5.519, -7.467], [-0.006, -5.526, -7.462], [-3.167, -5.512, -7.443], [-1.578, -2.79, -7.439], [1.583, -8.275, -7.439], [1.596, -8.279, -5.503], [0.004, -5.526, -5.516], [-1.592, -2.77, -5.503], [3.187, -5.525, -5.518], [1.593, -2.754, -5.521], [0.004, 0.005, -5.504], [3.184, -3.681, -4.871], [-1.59, -6.442, -4.865], [3.189, -9.202, -4.86], [1.596, -6.439, -4.863], [0.008, -3.683, -4.867], [4.783, -6.443, -4.87], [3.188, -3.682, -2.917], [-1.594, -6.443, -2.917], [3.188, -9.204, -2.917], [1.594, -6.443, -2.917], [0.0, -3.682, -2.917], [4.783, -6.443, -2.917], [1.594, -8.284, -2.277], [0.0, -5.522, -2.277], [-1.594, -2.761, -2.277], [3.188, -5.522, -2.277], [1.594, -2.761, -2.277], [0.0, 0.0, -2.277], [1.594, -8.284, -0.32], [0.0, -5.522, -0.32], [-1.594, -2.761, -0.32], [3.188, -5.522, -0.32], [1.594, -2.761, -0.32], [0.0, 0.0, -0.32], [3.188, -3.682, 0.32], [-1.594, -6.443, 0.32], [3.188, -9.204, 0.32], [1.594, -6.443, 0.32], [0.0, -3.682, 0.32], [4.783, -6.443, 0.32], [3.188, -3.682, 2.277], [-1.594, -6.443, 2.277], [3.188, -9.204, 2.277], [1.594, -6.443, 2.277], [0.0, -3.682, 2.277], [4.783, -6.443, 2.277], [1.594, -8.284, 2.917], [0.0, -5.522, 2.917], [-1.594, -2.761, 2.917], [3.188, -5.522, 2.917], [1.594, -2.761, 2.917], [0.0, 0.0, 2.917], [1.587, -8.282, 4.918], [-0.004, -5.523, 4.892], [-1.59, -2.756, 4.89], [3.185, -5.524, 4.875], [1.591, -2.761, 4.895], [0.002, -0.009, 4.89], [3.166, -3.701, 5.483], [-1.592, -6.446, 5.512], [3.204, -9.216, 5.46], [1.597, -6.417, 5.484], [-0.001, -3.684, 5.5], [4.772, -6.434, 5.502], [0.023, -5.525, 8.102], [0.005, -3.698, 7.476], [3.18, -3.714, 7.494], [4.757, -6.422, 7.459], [1.616, -6.425, 7.505], [1.577, -8.282, 7.766], [-1.589, -6.443, 7.51], [3.189, -9.207, 7.475], [-1.581, -2.725, 8.052], [1.6, -2.786, 8.088], [6.339, -5.539, 8.068], [3.211, -5.529, 8.269], [-1.628, -2.749, 9.967], [1.504, -2.726, 10.039], [-1.634, -6.416, 10.361], [3.152, -5.523, 10.163], [3.186, -9.164, 10.44], [-3.206, -5.473, 10.062], [-0.082, -3.652, 10.574], [0.034, -5.564, 10.184], [1.679, -6.422, 11.016], [4.775, -6.446, 11.399], [1.683, -8.382, 11.134], [2.806, -3.733, 11.601], [-0.312, -3.265, 12.571], [2.176, -5.828, 12.9], [-1.514, -3.025, 12.945], [-0.239, -5.583, 13.515], [2.461, -8.172, 13.501], [-2.852, -5.458, 13.688], [0.114, -8.167, 14.032], [5.519, -5.264, 14.114], [2.112, -2.437, 14.445], [3.028, -5.072, 14.936], [-0.239, -2.21, 15.047], [0.683, -4.806, 15.668], [3.807, -7.56, 15.723], [-0.575, -4.663, 15.943], [2.557, -7.456, 16.04], [0.223, -7.229, 16.707], [3.45, -9.985, 16.628], [1.031, -1.48, 17.267], [4.243, -4.275, 17.219], [-0.2, -1.309, 17.606], [3.051, -4.071, 17.65], [0.644, -3.91, 18.222], [3.783, -6.651, 18.216], [-1.732, -3.761, 18.717], [1.466, -6.476, 18.849], [3.398, -9.123, 19.135], [0.207, -6.401, 19.218]]}, "structure_relaxed_in_r2scan": {"lattice_angstrom": [[-3.188, -5.523, 0.0], [6.377, -5.523, 0.0], [1.141, -3.926, 36.189]], "species": ["Y", "Y", "C", "C", "C", "Y", "Y", "C", "C", "C", "C", "C", "N", "Y", "Y", "Y", "N", "N", "N", "N", "N", "N", "Ga", "Ga", "Ga", "Ga", "Ga", "Ga", "N", "N", "N", "N", "N", "N", "Ga", "Ga", "Ga", "Ga", "Ga", "Ga", "N", "N", "N", "N", "N", "N", "Ga", "Ga", "Ga", "Ga", "Ga", "Ga", "N", "N", "N", "N", "N", "N", "Ga", "Ga", "Ga", "Ga", "Ga", "Ga", "N", "N", "N", "N", "N", "N", "Ga", "Ga", "Ga", "Ga", "Ga", "Ga", "N", "N", "N", "N", "N", "N", "Ga", "Ga", "Ga", "Ga", "Ga", "Ga", "N", "N", "N", "N", "N", "N", "Ga", "Ga", "Ga", "Ga", "Ga", "Ga", "Ga", "N", "N", "N", "N", "Ga", "N", "N", "Ga", "Ga", "Ga", "Ga", "N", "N", "Ga", "N", "Ga", "N", "Ga", "N", "Ga", "Y", "N", "Y", "C", "C", "C", "Y", "Y", "C", "C", "C", "C", "Y", "Y", "C", "C", "C", "C", "Y", "Y", "C", "C", "C", "C", "Y", "Y", "C", "C", "C", "C"], "cartesian_positions_angstrom": [[-0.032, -4.965, -16.267], [3.031, -7.832, -16.188], [3.03, -10.336, -15.642], [0.658, -7.538, -15.605], [-0.588, -7.245, -15.353], [3.673, -4.476, -15.177], [0.229, -1.624, -14.858], [2.978, -10.13, -14.318], [4.256, -6.992, -13.939], [0.468, -4.077, -13.922], [3.026, -6.841, -13.637], [1.677, -3.875, -13.475], [2.868, -3.712, -13.129], [-1.582, -3.998, -12.61], [0.668, -7.01, -12.831], [4.661, -4.988, -12.233], [-0.015, -5.548, -10.934], [1.56, -8.296, -10.866], [3.174, -10.974, -10.767], [-1.586, -2.811, -10.697], [3.251, -5.546, -10.583], [1.587, -2.728, -10.645], [-1.606, -6.442, -10.135], [0.077, -3.702, -10.093], [1.62, -6.43, -10.086], [3.124, -3.639, -10.046], [3.152, -9.149, -10.011], [4.82, -6.55, -9.945], [-1.598, -6.415, -8.126], [-0.001, -3.703, -8.112], [1.583, -6.448, -8.129], [3.172, -9.186, -8.078], [3.197, -3.675, -8.079], [4.806, -6.466, -8.037], [1.587, -2.745, -7.5], [3.184, -5.52, -7.48], [-0.008, -5.528, -7.47], [-3.169, -5.515, -7.451], [-1.579, -2.792, -7.439], [1.578, -8.273, -7.443], [1.595, -8.281, -5.495], [0.004, -5.526, -5.509], [-1.592, -2.77, -5.492], [3.187, -5.526, -5.515], [1.591, -2.758, -5.523], [0.003, 0.003, -5.499], [3.182, -3.681, -4.881], [-1.591, -6.446, -4.874], [3.188, -9.205, -4.866], [1.596, -6.441, -4.87], [0.008, -3.685, -4.874], [4.783, -6.444, -4.877], [3.188, -3.682, -2.917], [-1.594, -6.443, -2.917], [3.188, -9.204, -2.917], [1.594, -6.443, -2.917], [0.0, -3.682, -2.917], [4.783, -6.443, -2.917], [1.594, -8.284, -2.277], [0.0, -5.522, -2.277], [-1.594, -2.761, -2.277], [3.188, -5.522, -2.277], [1.594, -2.761, -2.277], [0.0, 0.0, -2.277], [1.594, -8.284, -0.32], [0.0, -5.522, -0.32], [-1.594, -2.761, -0.32], [3.188, -5.522, -0.32], [1.594, -2.761, -0.32], [0.0, 0.0, -0.32], [3.188, -3.682, 0.32], [-1.594, -6.443, 0.32], [3.188, -9.204, 0.32], [1.594, -6.443, 0.32], [0.0, -3.682, 0.32], [4.783, -6.443, 0.32], [3.188, -3.682, 2.277], [-1.594, -6.443, 2.277], [3.188, -9.204, 2.277], [1.594, -6.443, 2.277], [0.0, -3.682, 2.277], [4.783, -6.443, 2.277], [1.594, -8.284, 2.917], [0.0, -5.522, 2.917], [-1.594, -2.761, 2.917], [3.188, -5.522, 2.917], [1.594, -2.761, 2.917], [0.0, 0.0, 2.917], [1.592, -8.284, 4.898], [0.004, -5.525, 4.873], [-1.591, -2.755, 4.879], [3.191, -5.523, 4.868], [1.593, -2.762, 4.874], [0.005, -0.007, 4.871], [3.167, -3.697, 5.499], [-1.587, -6.446, 5.519], [3.205, -9.22, 5.48], [1.602, -6.421, 5.501], [0.002, -3.686, 5.514], [4.782, -6.431, 5.524], [0.006, -5.538, 8.146], [0.002, -3.697, 7.454], [3.175, -3.701, 7.48], [4.778, -6.412, 7.462], [1.62, -6.43, 7.487], [1.58, -8.285, 7.8], [-1.58, -6.443, 7.46], [3.189, -9.219, 7.467], [-1.581, -2.727, 8.055], [1.588, -2.754, 8.134], [6.39, -5.563, 8.144], [3.21, -5.519, 8.272], [-1.638, -2.751, 9.955], [1.482, -2.712, 10.012], [-1.583, -6.453, 10.87], [3.153, -5.504, 10.16], [3.195, -9.196, 10.472], [-3.141, -5.498, 10.069], [-0.073, -3.686, 10.525], [0.045, -5.567, 10.081], [1.638, -6.376, 11.02], [4.788, -6.433, 11.314], [1.693, -8.378, 11.162], [2.759, -3.639, 11.612], [-0.358, -3.267, 12.553], [2.1, -5.778, 12.916], [-1.549, -3.003, 12.934], [-0.417, -5.632, 13.488], [2.436, -8.134, 13.512], [-2.92, -5.357, 14.036], [0.094, -8.148, 14.108], [5.41, -5.197, 14.301], [2.084, -2.46, 14.515], [2.92, -5.05, 14.938], [-0.279, -2.236, 15.059], [0.58, -4.812, 15.719], [3.753, -7.536, 15.734], [-0.663, -4.701, 16.025], [2.513, -7.43, 16.087], [0.16, -7.219, 16.729], [3.38, -9.959, 16.69], [0.936, -1.521, 17.329], [4.171, -4.26, 17.301], [-0.287, -1.325, 17.644], [2.967, -4.088, 17.697], [0.556, -3.95, 18.325], [3.687, -6.654, 18.31], [-1.791, -3.852, 18.786], [1.359, -6.498, 18.913], [3.352, -9.124, 19.194], [0.117, -6.467, 19.307]]}}, {"contact_face": "(101)", "contact_strains_percent": [5.8, -5.6], "area_angstrom2": 52.8, "formula": "C32Ga51N54Y22", "electron_barrier_eV": 0.51, "hole_barrier_eV": 2.65, "interface_energy_J_per_m2": 0.36, "rough_electron_barrier_at_the_opposite_face_eV": 0.78, "depth_of_the_deepest_atom_whose_bonding_differs_from_the_bulks_angstrom": 5.2, "k_mesh": [4, 4, 1], "largest_force_eV_per_angstrom": 0.207, "relaxation_settled": true, "thickest_mixed_layer_angstrom": 1.6, "contact_atoms": 54, "contact_atoms_over_3.6_angstrom_from_the_semiconductors": 36, "structure_from_the_learned_potential": {"lattice_angstrom": [[-6.377, 0.0, 0.0], [1.594, -8.284, 0.0], [2.082, 1.085, 38.608]], "species": ["Y", "Y", "Y", "Y", "C", "C", "C", "C", "C", "C", "C", "C", "Y", "Y", "Y", "Y", "N", "N", "N", "N", "N", "N", "Y", "Ga", "Ga", "Ga", "Ga", "Ga", "N", "N", "N", "N", "N", "N", "Ga", "Ga", "Ga", "Ga", "Ga", "Ga", "N", "N", "N", "N", "N", "N", "Ga", "Ga", "Ga", "Ga", "Ga", "Ga", "N", "N", "N", "N", "N", "N", "Ga", "Ga", "Ga", "Ga", "Ga", "Ga", "N", "N", "N", "N", "N", "N", "Ga", "Ga", "Ga", "Ga", "Ga", "Ga", "N", "N", "N", "N", "N", "N", "Ga", "Ga", "Ga", "Ga", "Ga", "Ga", "N", "N", "N", "N", "N", "N", "Ga", "Ga", "Ga", "Ga", "Ga", "Ga", "Ga", "Ga", "N", "N", "Ga", "Ga", "Ga", "N", "N", "Ga", "N", "N", "Y", "N", "Ga", "Ga", "Ga", "N", "N", "N", "N", "Ga", "N", "Y", "Y", "Y", "C", "Y", "C", "C", "C", "C", "C", "C", "C", "Y", "Y", "Y", "Y", "C", "C", "C", "C", "C", "C", "C", "C", "Y", "Y", "Y", "Y", "C", "C", "C", "C", "C", "C", "C", "C"], "cartesian_positions_angstrom": [[-4.997, -4.267, -15.853], [-2.193, -2.216, -15.836], [-5.827, -0.124, -15.825], [-1.404, -6.349, -15.821], [-4.609, -1.934, -14.64], [-3.796, -5.984, -14.612], [-0.927, -3.978, -14.599], [-0.186, -8.099, -14.578], [-3.915, -2.822, -13.979], [-3.139, -6.915, -13.977], [-0.296, -4.888, -13.913], [-1.162, -0.752, -13.897], [-3.586, -0.402, -12.969], [-2.637, -4.51, -12.807], [0.085, -2.498, -12.764], [0.945, -6.707, -12.713], [-1.571, -3.081, -11.138], [-4.625, -8.209, -11.004], [-1.66, -8.223, -10.831], [-4.836, -2.746, -10.815], [-3.226, -5.502, -10.782], [0.082, -5.671, -10.75], [-1.528, -1.039, -10.132], [-1.605, -6.434, -10.134], [0.02, -3.858, -10.125], [-4.782, -0.892, -10.113], [-3.252, -3.686, -10.101], [-4.688, -6.481, -9.985], [-0.016, -3.688, -8.174], [-4.79, -0.909, -8.154], [-1.597, -6.442, -8.157], [-3.18, -3.656, -8.162], [-4.76, -6.458, -8.075], [-1.585, -0.92, -7.934], [-4.794, -2.753, -7.502], [-0.006, -5.533, -7.48], [-3.164, -5.51, -7.469], [-1.603, -8.269, -7.444], [-1.59, -2.774, -7.418], [-6.36, -0.004, -7.396], [-3.184, -5.513, -5.526], [-4.785, -2.762, -5.546], [0.002, -5.524, -5.532], [-1.593, -2.78, -5.491], [-3.202, 0.01, -5.501], [0.015, 0.004, -5.472], [-4.777, -6.434, -4.865], [0.008, -3.688, -4.865], [-1.594, -6.436, -4.864], [-3.195, -3.682, -4.864], [-4.777, -0.927, -4.856], [-1.597, -0.919, -4.874], [-4.783, -6.443, -2.917], [0.0, -3.682, -2.917], [-1.594, -6.443, -2.917], [-3.188, -3.682, -2.917], [-4.783, -0.92, -2.917], [-1.594, -0.92, -2.917], [-3.188, -5.522, -2.277], [-4.783, -2.761, -2.277], [0.0, -5.522, -2.277], [-1.594, -2.761, -2.277], [-3.188, 0.0, -2.277], [0.0, 0.0, -2.277], [-3.188, -5.522, -0.32], [-4.783, -2.761, -0.32], [0.0, -5.522, -0.32], [-1.594, -2.761, -0.32], [-3.188, 0.0, -0.32], [0.0, 0.0, -0.32], [-4.783, -6.443, 0.32], [0.0, -3.682, 0.32], [-1.594, -6.443, 0.32], [-3.188, -3.682, 0.32], [-4.783, -0.92, 0.32], [-1.594, -0.92, 0.32], [-4.783, -6.443, 2.277], [0.0, -3.682, 2.277], [-1.594, -6.443, 2.277], [-3.188, -3.682, 2.277], [-4.783, -0.92, 2.277], [-1.594, -0.92, 2.277], [-3.188, -5.522, 2.917], [-4.783, -2.761, 2.917], [0.0, -5.522, 2.917], [-1.594, -2.761, 2.917], [-3.188, 0.0, 2.917], [0.0, 0.0, 2.917], [-3.278, -5.516, 4.831], [-4.717, -2.789, 5.047], [-0.1, -5.525, 4.849], [-1.52, -2.742, 4.946], [-3.213, 0.017, 4.819], [0.016, -0.024, 4.888], [-4.865, -6.458, 5.496], [0.032, -3.746, 5.553], [-1.718, -6.457, 5.568], [-3.043, -3.752, 5.507], [-4.743, -0.881, 5.509], [-1.619, -0.841, 5.591], [-4.424, -2.91, 7.667], [0.692, -6.169, 7.754], [-4.371, -1.018, 7.582], [0.363, -3.978, 7.702], [-4.232, -8.539, 8.487], [-2.39, -0.277, 7.864], [-2.45, -6.071, 7.921], [-2.823, -3.914, 7.673], [-0.993, -1.274, 8.876], [-1.247, -3.183, 8.537], [-0.838, -6.804, 8.91], [-4.08, -6.678, 9.006], [-5.368, -4.565, 10.164], [-0.992, -3.496, 10.539], [-0.898, -1.538, 10.796], [-0.845, -7.089, 10.863], [-4.008, -7.052, 10.964], [-2.413, -6.211, 11.609], [-2.29, -0.572, 11.66], [-5.714, -0.59, 11.536], [0.719, -6.196, 11.696], [-2.375, -4.269, 11.6], [-4.158, -3.616, 11.756], [-4.007, -1.551, 12.606], [0.649, -4.479, 13.309], [0.781, -8.268, 13.339], [-1.731, -3.984, 13.695], [-2.648, -6.339, 13.85], [0.568, -1.888, 14.492], [-1.422, -8.115, 14.715], [1.375, -6.104, 14.785], [-2.238, -4.114, 14.861], [-5.164, -2.769, 15.168], [-2.373, -0.816, 15.256], [-4.387, -7.082, 15.435], [-1.141, -2.524, 16.502], [-3.111, -8.805, 16.549], [-3.989, -4.56, 16.58], [-0.224, -6.845, 16.667], [0.052, -4.368, 17.718], [0.895, -8.531, 17.846], [-3.466, -2.253, 17.807], [-2.668, -6.354, 17.716], [0.705, -5.253, 18.416], [-0.026, -1.183, 18.437], [-2.814, -3.184, 18.425], [-2.076, -7.304, 18.375], [-2.438, -0.79, 19.652], [-1.62, -4.964, 19.647], [-4.417, -7.014, 19.639], [-5.2, -2.913, 19.647], [-1.197, -2.557, 20.902], [-0.401, -6.714, 20.93], [-4.797, -0.485, 20.903], [-3.982, -4.646, 20.908], [-0.545, -3.5, 21.491], [0.252, -7.652, 21.528], [-4.151, -1.436, 21.484], [-3.337, -5.583, 21.512]]}, "structure_relaxed_in_r2scan": {"lattice_angstrom": [[-6.377, 0.0, 0.0], [1.594, -8.284, 0.0], [2.092, 1.162, 38.51]], "species": ["Y", "Y", "Y", "Y", "C", "C", "C", "C", "C", "C", "C", "C", "Y", "Y", "Y", "Y", "N", "N", "N", "N", "N", "N", "Y", "Ga", "Ga", "Ga", "Ga", "Ga", "N", "N", "N", "N", "N", "N", "Ga", "Ga", "Ga", "Ga", "Ga", "Ga", "N", "N", "N", "N", "N", "N", "Ga", "Ga", "Ga", "Ga", "Ga", "Ga", "N", "N", "N", "N", "N", "N", "Ga", "Ga", "Ga", "Ga", "Ga", "Ga", "N", "N", "N", "N", "N", "N", "Ga", "Ga", "Ga", "Ga", "Ga", "Ga", "N", "N", "N", "N", "N", "N", "Ga", "Ga", "Ga", "Ga", "Ga", "Ga", "N", "N", "N", "N", "N", "N", "Ga", "Ga", "Ga", "Ga", "Ga", "Ga", "Ga", "Ga", "N", "N", "Ga", "Ga", "Ga", "N", "N", "Ga", "N", "N", "Y", "N", "Ga", "Ga", "Ga", "N", "N", "N", "N", "Ga", "N", "Y", "Y", "Y", "C", "Y", "C", "C", "C", "C", "C", "C", "C", "Y", "Y", "Y", "Y", "C", "C", "C", "C", "C", "C", "C", "C", "Y", "Y", "Y", "Y", "C", "C", "C", "C", "C", "C", "C", "C"], "cartesian_positions_angstrom": [[-4.974, -4.256, -15.802], [-2.176, -2.223, -15.806], [-5.81, -0.147, -15.773], [-1.381, -6.348, -15.796], [-4.598, -1.918, -14.636], [-3.78, -5.975, -14.609], [-0.924, -3.952, -14.617], [-0.17, -8.072, -14.566], [-3.899, -2.828, -13.987], [-3.125, -6.925, -13.998], [-0.3, -4.876, -13.928], [-1.156, -0.761, -13.918], [-3.572, -0.403, -12.98], [-2.626, -4.486, -12.83], [0.097, -2.475, -12.809], [0.937, -6.646, -12.767], [-1.563, -3.089, -11.105], [-4.645, -8.198, -10.986], [-1.674, -8.224, -10.82], [-4.845, -2.737, -10.789], [-3.231, -5.498, -10.786], [0.08, -5.668, -10.739], [-1.537, -1.043, -10.15], [-1.611, -6.426, -10.157], [0.018, -3.852, -10.138], [-4.799, -0.887, -10.119], [-3.255, -3.687, -10.113], [-4.696, -6.482, -10.005], [-0.017, -3.691, -8.157], [-4.794, -0.909, -8.135], [-1.6, -6.442, -8.147], [-3.184, -3.66, -8.151], [-4.762, -6.457, -8.072], [-1.589, -0.922, -7.936], [-4.797, -2.756, -7.51], [-0.007, -5.535, -7.493], [-3.168, -5.512, -7.48], [-1.608, -8.269, -7.454], [-1.592, -2.778, -7.428], [-6.364, -0.002, -7.406], [-3.185, -5.512, -5.521], [-4.786, -2.76, -5.538], [0.001, -5.524, -5.527], [-1.594, -2.777, -5.486], [-3.202, 0.01, -5.496], [0.011, 0.005, -5.469], [-4.779, -6.434, -4.872], [0.006, -3.688, -4.872], [-1.595, -6.435, -4.871], [-3.197, -3.68, -4.871], [-4.779, -0.925, -4.863], [-1.599, -0.918, -4.88], [-4.783, -6.443, -2.917], [0.0, -3.682, -2.917], [-1.594, -6.443, -2.917], [-3.188, -3.682, -2.917], [-4.783, -0.92, -2.917], [-1.594, -0.92, -2.917], [-3.188, -5.522, -2.277], [-4.783, -2.761, -2.277], [0.0, -5.522, -2.277], [-1.594, -2.761, -2.277], [-3.188, 0.0, -2.277], [0.0, 0.0, -2.277], [-3.188, -5.522, -0.32], [-4.783, -2.761, -0.32], [0.0, -5.522, -0.32], [-1.594, -2.761, -0.32], [-3.188, 0.0, -0.32], [0.0, 0.0, -0.32], [-4.783, -6.443, 0.32], [0.0, -3.682, 0.32], [-1.594, -6.443, 0.32], [-3.188, -3.682, 0.32], [-4.783, -0.92, 0.32], [-1.594, -0.92, 0.32], [-4.783, -6.443, 2.277], [0.0, -3.682, 2.277], [-1.594, -6.443, 2.277], [-3.188, -3.682, 2.277], [-4.783, -0.92, 2.277], [-1.594, -0.92, 2.277], [-3.188, -5.522, 2.917], [-4.783, -2.761, 2.917], [0.0, -5.522, 2.917], [-1.594, -2.761, 2.917], [-3.188, 0.0, 2.917], [0.0, 0.0, 2.917], [-3.267, -5.522, 4.826], [-4.703, -2.786, 5.015], [-0.093, -5.524, 4.838], [-1.508, -2.746, 4.933], [-3.224, 0.014, 4.806], [0.029, -0.03, 4.879], [-4.862, -6.463, 5.494], [0.057, -3.75, 5.563], [-1.701, -6.467, 5.566], [-3.03, -3.76, 5.509], [-4.739, -0.887, 5.557], [-1.62, -0.837, 5.578], [-4.382, -2.926, 7.701], [0.758, -6.251, 7.75], [-4.35, -1.038, 7.63], [0.406, -3.995, 7.67], [-4.097, -8.661, 8.838], [-2.379, -0.308, 7.837], [-2.435, -6.069, 7.932], [-2.795, -3.953, 7.623], [-1.026, -1.306, 8.801], [-1.224, -3.198, 8.471], [-0.816, -6.799, 8.901], [-4.058, -6.634, 8.971], [-5.408, -4.612, 10.124], [-1.008, -3.546, 10.465], [-0.931, -1.598, 10.716], [-0.808, -7.109, 10.87], [-3.975, -7.004, 10.95], [-2.377, -6.248, 11.632], [-2.214, -0.602, 11.655], [-5.566, -0.653, 10.937], [0.761, -6.243, 11.712], [-2.378, -4.274, 11.58], [-4.175, -3.599, 11.652], [-4.056, -1.516, 12.396], [0.647, -4.409, 13.307], [0.76, -8.231, 13.371], [-1.722, -3.857, 13.553], [-2.565, -6.216, 13.894], [0.586, -1.795, 14.346], [-1.366, -8.054, 14.683], [1.442, -6.032, 14.757], [-2.226, -3.942, 14.733], [-5.141, -2.673, 15.048], [-2.322, -0.741, 15.269], [-4.358, -7.086, 15.308], [-1.085, -2.437, 16.45], [-3.065, -8.781, 16.391], [-3.964, -4.406, 16.467], [-0.144, -6.763, 16.626], [0.122, -4.271, 17.656], [0.955, -8.448, 17.786], [-3.43, -2.171, 17.743], [-2.649, -6.277, 17.579], [0.775, -5.166, 18.358], [0.035, -1.091, 18.384], [-2.779, -3.111, 18.345], [-2.057, -7.214, 18.263], [-2.412, -0.678, 19.582], [-1.563, -4.883, 19.521], [-4.362, -6.918, 19.53], [-5.161, -2.852, 19.558], [-1.165, -2.476, 20.817], [-0.371, -6.644, 20.836], [-4.763, -0.406, 20.829], [-3.926, -4.565, 20.838], [-0.516, -3.428, 21.393], [0.308, -7.554, 21.437], [-4.111, -1.362, 21.388], [-3.276, -5.507, 21.418]]}}], "notes_on_the_results": {"notes": ["in cell 2 one or more of the contact's atoms have at least four N neighbours, as in their nitride, which the mixed layer's thickness can miss; the barrier is that of this reacted interface", "in 1 of its 2 cells the two crystals have mixed, so the interface isn't abrupt: the barrier there is that of the mixed layer found, and not of the contact's own crystal and face, and the interface energy includes the heat of that reaction, as far as this thin cell and short search let it go", "the search could add or remove atoms at the chemical potentials given, as if from a reservoir, and the interface energy includes what that gained; had the two crystals been their only source, with pure elements left over, the same cells would give 1.29 J/m², or less if those elements reacted in turn"]}, "run_times": ["structure search with the learned potential PET-MAD, 6 runs (103 to 204 atoms): 303 to 1,274 s each on 16 vCPUs (AMD EPYC, Intel Xeon).", "r²SCAN relaxation in our DFT code, 2 runs (151 to 159 atoms): 277 to 321 s each on 16 vCPUs (AMD EPYC).", "r²SCAN single point in our DFT code (151 atoms): 325 s on 16 vCPUs (AMD EPYC).", "r²SCAN single point in our DFT code (159 atoms): 255 s on 16 vCPUs (Intel Xeon)."]}